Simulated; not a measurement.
{"formula": "MnFeCoGe", "space_group": "F-43m", "property": "optical response and colour of a metal", "method": {"name": "r²SCAN", "program": "dft", "known_error": "In our tests on 21 metals, its reflectance near 633 nm missed the measured one by 4 percentage points in the median, but by 19 to 28 in copper, TiN and AuAl₂, and in an earlier test by 38 in VN."}, "notes": ["The spectrum is that of independent particles, without local fields or spin–orbit coupling. The free electrons' damping isn't calculated, but taken as 0.1 eV. The transitions between bands are smeared by 0.1 eV, and their lifetimes, which would smooth peaks and dips, are left out.", "A reflectance is a flat surface's at normal incidence, and the colour is that of its mirror reflection in daylight. They and ε are means over polarisations. The film is free-standing and has that mean ε, and the sunlight is AM1.5G. The sphere is far smaller than the wavelength, and a value for a range is a mean over photon energy. The dip is the lowest clear local minimum from 390 to 750 nm, and its place is only rough.", "These are the figures of the magnetic order that is given, and can change much with that order. The plasma energy and colour can be far off if the moments are false.", "The lowest plasmon is taken as the first energy at which ε₁ rises through zero with an ε₂ under 2, or under 5 if that zero is sharp. The strongest peak of energy loss can lie far higher. Over 8 eV ε₁ often grazes zero, so the plasmon can be many eV wide, and another zero could have counted. Its energy hasn't been tested against measurement.", "The remaining notes are on the crystal's structure and ground state.", "r²SCAN puts the magnetic metals Cr, Fe and Co too low in energy beside many of their compounds, so one that has been made can seem unstable, most of all where that element is among its competing phases.", "r²SCAN can give a metal moments that are too large, or that the real one lacks, and can choose the wrong order."], "structure": {"cell": {"a": 5.672}, "sites": [["Mn", "4a", 0, 0, 0], ["Fe", "4c", 0.25, 0.25, 0.25], ["Co", "4d", 0.75, 0.75, 0.75], ["Ge", "4b", 0.5, 0.5, 0.5]], "relaxed_in": "r²SCAN", "starting_structure": "a calculated one from the Materials Project"}, "values": {"unscreened_plasma_energy_of_free_electrons_eV": 2.07, "lowest_plasmon_eV": 19.91, "interband_onset_eV": null, "reflectance_percent": {"450 nm": 57, "550 nm": 46, "633 nm": 45, "650 nm": 45}, "permittivity_at_633_nm": {"ε1": 13, "ε2": 16}, "dip_in_reflectance": {"wavelength_nm": 600, "reflectance_percent": 45}, "interband_ε2": {"0.5 eV": 34, "0.75 eV": 42, "1 eV": 23, "1.25 eV": 23, "1.5 eV": 23, "2 eV": 16, "3 eV": 32, "5 eV": 7.7}, "colour_CIELAB": {"L*": 74, "a*": 0, "b*": -9, "C*": 9}, "sunlight_absorbed_by_an_opaque_piece_percent": 48, "daylight_through_a_10_nm_film_percent": 23, "absorption_of_a_small_sphere_in_water_um2_per_um3": {"400 to 700 nm": 6.9, "700 to 1350 nm": 4.4}, "mean_interband_ε2_from_800_to_2500_nm": 29}, "ground_state": {"method": "r²SCAN", "program": "dft", "energy_above_hull_meV_per_atom": 129, "magnetic_order": "ferromagnetic"}, "notes_on_the_results": {"notes": ["The mean ε₁ first rises through zero at 0.29 eV, but with an ε₂ of 60 that is too damped to count as a plasmon. The lowest zero that is sharp, or has little loss, is the plasmon at 19.91 eV.", "Up to 8 eV, the mean ε₂ of the transitions between bands has local peaks of 43 at 0.7 eV, 36 at 3.1 eV, 8.9 at 5.8 eV and 9.0 at 7.3 eV. It is already over 1 at 0.3 eV, the lowest energy that is looked at, so no onset is given. A clear window, in which it stays under 1 just above the plasmon, is looked for only where the plasmon lies under 5 eV.", "Between 0.5 and 5 eV, a small sphere of it in water absorbs with its most prominent peak at 4.22 eV, where its cross-section for each volume is 53 μm² per μm³ and ε is −2.1 + 8.2i. By 5 eV that cross-section has risen further, to 65. The sphere's plasmon needs ε₁ near −3.5 and a small ε₂."]}, "run_times": {"this_property": ["r²SCAN single point with independent-particle optics (4 atoms, 18×18×18 k-mesh, 65 bands, k·p interpolation between the k-points, spin-polarised): 1.9 min on 4 vCPUs (AMD EPYC)."]}}